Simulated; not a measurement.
{"formula": "Li2BaSi", "space_group": "Pmmn", "property": "electric field gradients and quadrupole couplings", "method": {"name": "r²SCAN", "program": "dft", "known_error": "In our tests on 74 crystals, 83 quadrupole couplings of various elements lay typically 10% from the measured ones, and within 25% four times in five, though small ones can be far off."}, "notes": ["The gradients are for atoms at rest. Vzz is the tensor's principal value of largest size. A coupling is the size of eQVzz/h, for the isotope's tabulated quadrupole moment Q (Stone, IAEA, INDC(NDS)-0833, 2021)."], "caution": "Some of these results are doubtful; see the notes after them.", "structure": {"origin_choice": 2, "cell": {"a": 4.665, "b": 6.731, "c": 6.305}, "sites": [["Li", "4e", 0.25, 0.0501, 0.0887], ["Ba", "2a", 0.25, 0.25, 0.5956], ["Si", "2b", 0.25, 0.75, 0.8085]], "relaxed_in": "r²SCAN", "starting_structure": "a measured one from the Crystallography Open Database"}, "values": {"sites": {"Li": {"Vzz_1e21_V_per_m2": 0.31, "asymmetry": 0.07, "Vzz_axis": "at 77° to its shortest bond (to Li)", "isotope": "7Li", "quadrupole_coupling_size_MHz": 0.302, "highest_NQR_line_MHz": 0.151}, "Ba": {"Vzz_1e21_V_per_m2": 3.43, "asymmetry": 0.5, "isotope": "137Ba", "quadrupole_coupling_size_MHz": 19.6, "highest_NQR_line_MHz": 10.2}, "Si": {"Vzz_1e21_V_per_m2": 1.72, "asymmetry": 0.06}}}, "ground_state": {"method": "r²SCAN", "program": "dft", "energy_above_hull_meV_per_atom": 0, "magnetic_order": "none"}, "notes_on_the_results": {"notes": ["Among the atoms of Li, Vzz lies along 2 different directions.", "At Ba and Si, a coarser mesh of k-points may change the gradient by up to a quarter, or by 0.04 × 10²¹ V/m² where it is small.", "The remaining notes are on the crystal's structure and ground state.", "The ground state's bands, in r²SCAN, touch or overlap only slightly, and that functional can close a real gap."]}, "run_times": {"this_property": ["r²SCAN single point with electric field gradients, 2 runs (8 atoms): 5 s (980 k-points) and 10 s (1,980 k-points) on 16 vCPUs (AMD EPYC)."]}}